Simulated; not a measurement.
{"fragment": "SiH3", "formula": "SiH3", "covered_by": "(Cp)*, 7 in the cell, or 3.9 a nm²", "abbreviations": {"Cp": "cyclopentadienyl, C5H5"}, "face": "C54-TiSi₂(111)", "about": "Part of a network of reactions for the thermal atomic layer deposition of TiSi2 on itself. The slab was cut from the crystal at rev-vdW-DF2's lattice (a = 4.805, b = 8.267, c = 8.541 Å), and is 6.9 Å thick, with its lowest 42% of atoms held and Si outermost. In rev-vdW-DF2 it had the lowest surface energy of 26 endings of 9 low-index faces that aren't polar, each in its smallest cell, at chemical potentials midway between those of the film's equilibria with its two neighbouring solids. In rev-vdW-DF2's tests of this slab with Cl, CO and an adatom, a finer k-mesh than the energies' moved an energy of adsorption by up to 0.01 eV (1.1%), a wider cell (where the site was the same) by 0.006 eV (0.5%), and more held layers by 0.04 eV (3.5%), where the percentages are of those energies' mean size. The film is taken to be this form of the crystal, though it may grow in another, or be amorphous.", "method": "Plane-wave PAW DFT in our DFT code. rev-vdW-DF2 made the structures and vibrations, from starts that learned potentials proposed, and r²SCAN+rVV10, optB88-vdW and RPBE are single points on those structures. optB88-vdW is close kin to rev-vdW-DF2, so their agreement shows little. RPBE has no dispersion, so it binds large fragments too weakly, to the slab and to each other. A star marks what is adsorbed. Energies are electronic, with no zero-point energy unless they say so. PET-MAD ran with D3 dispersion. The slab is Ti32Si64, with its lowest 40 atoms held, in a cell of 1.82 nm² by 25 Å, with a dipole correction. Its k-mesh is 2×2 shifted for structures and 2×2 shifted for energies, which are extrapolated from a Gaussian smearing of 0.2 eV. Each energy had a search for lower electronic states. rev-vdW-DF2's also tested for a magnet, and the other methods have spin only where it found one. In a bond or a structure the slab's atoms are marked (s) and the layer's (l), and z is from the slab's highest atom under the layer alone. Atoms count as bonded within 1.22 times the sum of their covalent radii plus 0.1 Å, and hollows of different stacking aren't told apart. Wavenumbers are with the slab held still, so by the reduced mass the stretch of a bond to one of its atoms is too low, by up to about half where that atom is much the lighter. The layer is held still too, so the stretch of a heavy atom's bond to one of its light atoms can be several times too low. The layer's copies are spectators, and whatever the equation names is added to them. Every structure has that same count, which stay whole on the slab but are arranged anew, and its energy is taken against the layer alone, as its own search arranged it, which needn't be the lowest way. What is added can squeeze the spectators into the rest of a small cell, which can cost more than on a wide face at this coverage. Only a metal atom that is added, bare or in a complex, may bond to spectators, and not if one of its ligands is their like. Any other bond to one counts as another species, and so as another step. Whether such a layer would form, or last at a process's temperature, isn't tested here.", "the_layer_alone_in_rev-vdW-DF2": {"copies_by_their_bonds": {"C to 1 Si": 6, "C to 1 Si and 1 Ti; H to 1 Ti": 1}}, "known_errors": ["Against 9 binding energies of H, O and small molecules on Ru, Rh and Ir, derived from measurements, the mean absolute error was 0.33 eV (29% of the mean size) in rev-vdW-DF2, 0.49 (43%) in r²SCAN+rVV10, 0.33 (29%) in optB88-vdW and 0.29 (25%) in RPBE. In rev-vdW-DF2, all of them were too strong. RPBE's error is mostly that of NH₃ and two alkanes, which it binds too weakly or not at all. In rev-vdW-DF2, 7 differences between them of over 0.2 eV (0.61 on average) were 25% off, and 100% had the right sign. So rev-vdW-DF2 missed our pass mark (0.2 eV and 25%, with differences under 50% off and 85% right in sign). Trends between faces are barely tested. No measured case had a halogen, a precursor or a large ligand, or was on Mo or a compound.", "That check is of clean faces. Among spectators only two values were checked, water's binding among O on Ru and CO's barrier to burning among O on Rh (with 0.44 of a layer, against the measured 0.5), and the mean absolute error was 0.18 eV (20% of the mean size) in rev-vdW-DF2, 0.33 (37%) in r²SCAN+rVV10, 0.18 (21%) in optB88-vdW and 0.27 (30%) in RPBE. These are too few for a pass.", "A lower arrangement may exist. A fragment that is no step's reactant has seldom had such a start.", "Of 161 random states and tops on covered faces, a search twice as long from another seed found one lower by over 0.1 eV for 29 (18%), by 1.12 eV at most, and only a higher one for 25. It found one for 1 of the 2 that had none.", "In 14 random cases with no spin in the narrower cells, VASP's r²SCAN+rVV10 gave the saddles' heights over their two ends within 0.008 eV of this program's on average (1.0% of their mean size), and 0.04 eV at worst."], "search": "The learned potential PET-MAD relaxed 72 starts, and then 48 changes to the lowest. Some were set aside, as a spectator rose out of contact with the slab (24 starts); it bonded to a spectator (16 starts); one of the slab's atoms left its site (3 starts); two spectators came within bonding distance (2 starts); a spectator broke up (1 start). Another learned potential relaxed the lowest again. DFT relaxed 4 of the proposed structures.", "reaction": "SiH4(g) → SiH3* + 0.5 H2(g)", "its_energy_eV": {"covered": {"rev-vdW-DF2": -0.33, "r²SCAN+rVV10": -0.3, "optB88-vdW": -0.26, "RPBE": 0.32, "range": "0.65 eV, 215% of their mean size (0.07 eV without RPBE)", "signs": "differ, but only by RPBE's"}, "clean": {"rev-vdW-DF2": -0.4, "r²SCAN+rVV10": -0.43, "optB88-vdW": -0.35, "RPBE": 0.02}}, "rise_from_the_clean_face_eV": {"rev-vdW-DF2": 0.08, "r²SCAN+rVV10": 0.12, "optB88-vdW": 0.09, "RPBE": 0.3, "range": "0.22 eV, 149% of their mean size (0.04 eV without RPBE)", "signs": "agree"}, "in_rev-vdW-DF2": {"bonded": "Si to 1 Si and 2 Ti; H to 1 Ti (×2)", "bonded_on_the_clean_face": "Si to 1 Si and 1 Ti; H to 1 Ti", "bonds_to_the_slab_Å": {"Si1–Si(s)": [2.36], "Si1–Ti(s)": [2.53, 2.76], "H2–Ti(s)": [1.81], "H3–Ti(s)": [1.85]}, "own_bonds_Å": {"Si1–H2": 1.69, "Si1–H3": 1.73, "Si1–H4": 1.5}, "bader_charge_e": -0.58, "bader_charges_e": {"Si1": 1.17, "H2": -0.57, "H3": -0.56, "H4": -0.62}, "work_function_eV": {"the_layer_alone": 4.3, "with_it": 4.27}, "wavenumbers_cm-1": "201 266 307 503 556 617 691 972 1140 1360 1462 2132", "to_the_nearest_spectators_Å": ["H4–H(l) 2.66", "H4–C(l) 2.76", "H3–H(l) 2.92"], "structure_Å": "Si1 0.00 0.00 0.47; H2 1.32 -1.05 0.41; H3 -0.71 1.52 0.05; H4 0.43 0.60 1.77; Ti(s) -0.57 1.48 -1.80; Ti(s) 1.52 -0.81 -1.38; Si(s) -1.65 -1.68 0.54; H(l) 3.06 0.90 2.10; C(l) -0.47 2.48 3.57; H(l) -3.41 2.39 0.72"}, "notes": ["Some of the clean face's values are from a cell of another width."], "notes_on_the_results": {"doubts": ["SiH3*, with the layer, moves an atom of the slab by about 1.3 Å, so it doesn't simply lie on the face as that was cut."]}, "run_times": ["a search for a fragment's layers with the learned potential PET-MAD (216 atoms): 9,488 s on 16 vCPUs (AMD EPYC).", "anneals by molecular dynamics, and relaxations with a learned potential, and not DFT (166 atoms): 108 s on one shared H100.", "relaxations with a learned potential, and not DFT, 2 runs (166 to 170 atoms): 3 s each on one shared H100.", "rev-vdW-DF2 relaxation of a slab in our DFT code, 9 runs (166 to 170 atoms): 354 to 1,029 s each on 16 vCPUs (AMD EPYC, Intel Xeon).", "rev-vdW-DF2 single point on a slab in our DFT code, with a search for lower electronic states, 3 runs (166 to 170 atoms): 70 to 288 s each on 16 vCPUs (AMD EPYC).", "a search for a fragment's poses with the learned potential PET-MAD (100 atoms): 140 s on 16 vCPUs (AMD EPYC).", "a search for a fragment's poses among spectators with the learned potential PET-MAD (170 atoms): 1,447 s on 16 vCPUs (Intel Xeon).", "r²SCAN+rVV10 single point on a slab in our DFT code, with a search for lower electronic states, 2 runs (166 to 170 atoms): 146 to 147 s each on 16 vCPUs (AMD EPYC, Intel Xeon).", "optB88-vdW single point on a slab in our DFT code, with a search for lower electronic states, 2 runs (166 to 170 atoms): 44 to 115 s each on 16 vCPUs (AMD EPYC, Intel Xeon).", "RPBE single point on a slab in our DFT code, with a search for lower electronic states, 2 runs (166 to 170 atoms): 40 to 42 s each on 16 vCPUs (AMD EPYC).", "rev-vdW-DF2 force constants of an adsorbate by finite differences in our DFT code (170 atoms): 384 s on 16 vCPUs (AMD EPYC)."]}